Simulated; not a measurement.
{"formula": "BaSb2F12", "space_group": "P-1", "property": "point defect", "of": {"defect": "Y on Ba's site"}, "method": {"name": "HSE06 supercell at one k-point, with the atoms held where r²SCAN+rVV10 left them after a search in PBEsol, and corrected for its size", "program": "VASP 6.6.1, with our DFT code for the band gap and the permittivities, and pydefect 0.10.1 for the correction", "known_error": "Twenty donors' levels were 0.13 eV from measured ones on average, but the eight deeper than 0.1 eV were 0.3 off and the worst 1.2."}, "notes": ["Charges from +1 to −1 were calculated, in a supercell of 60 atoms whose images lie 9.8 Å apart. There, at one mean-value k-point, away from Γ, VASP relaxed twelve defect structures with PBEsol, and then, with r²SCAN+rVV10, the best at each charge that the defect held. A relaxation stops, often at its first step in the second functional, once it is predicted to gain under 4 meV more in the first or 8 meV in the second, and that gain is counted. One that runs out of steps may have up to 50 meV left. The size correction (after Kumagai and Oba) uses a static permittivity of 5.1 to 6.2 by axis.", "VASP then ran HSE06 on three of the defect's structures and on the perfect cell, with the atoms held. Those are the states that were stable in r²SCAN or might become so, and the hybrid hasn't tested any other charge. The valence-band top is the perfect cell's highest level, moved by r²SCAN's step from its k-point to the true top, and the gap of 7.4 eV is HSE06's by our DFT code. These values leave out spin–orbit coupling, which hardly changes the ground state's gap.", "This Y has its usual valence at a charge of +1, so at −1 the last electrons may be trapped on the host's atoms beside it. Only the nearest neighbours are listed, so longer bonds may be left out.", "The remaining notes are on the crystal's structure and ground state.", "The gap of a halide in r²SCAN+rVV10 is typically 25 to 35% too narrow, by our tests."], "caution": "Some of these results are doubtful; see the notes after them.", "values": {"host_band_gap_eV": 7.38, "stable_charges": [1, -1], "transition_levels": [{"charges": "+1/-1", "above_valence_band_eV": 5.18, "below_conduction_band_eV": 2.2}]}, "structure": {"cell": {"a": 4.916, "b": 4.924, "c": 8.864, "alpha": 101.96, "beta": 91.98, "gamma": 96.94}, "sites": [["Ba", "1a", 0, 0, 0], ["Sb", "2i", 0.4023, 0.3105, 0.7181], ["F", "2i", 0.1253, 0.4637, 0.8501], ["F", "2i", 0.1724, 0.9657, 0.7027], ["F", "2i", 0.2405, 0.4017, 0.547], ["F", "2i", 0.3116, 0.8524, 0.3812], ["F", "2i", 0.3781, 0.336, 0.2176], ["F", "2i", 0.4593, 0.7797, 0.092]], "relaxed_in": "r²SCAN+rVV10", "starting_structure": "a calculated one from the Materials Project"}, "ground_state": {"method": "r²SCAN+rVV10", "program": "our DFT code", "energy_above_hull_meV_per_atom": 0, "magnetic_order": "none"}, "notes_on_the_results": {"notes": ["As the Fermi level rises through the gap, the defect's charge goes from +1 to −1. (+1/−1) lies 5.18 eV above the valence-band top and 2.20 eV below the conduction-band bottom. It takes more than one electron at once (negative U), and there the charge 0 lies 0.36 eV higher.", "Counting from the valence-band top, the study from r²SCAN+rVV10's energies, in the same gap, has (+1/0) at 4.34 eV; (0/−1) unsettled at 6.03 eV. That study's energy at a charge of 0 isn't plain r²SCAN's, whose self-interaction tends to spread a carrier. The trapped electron's energy is taken from its orbital, as calculated in the same structure without that carrier. Not all of that study's levels are settled.", "At a charge of +1, it has 10 F at 2.32 to 2.68 Å, where Ba had 12 F at 2.76 to 2.95 Å (of which 2 F are now 3.31 to 3.35 Å away), and lies 0.4 Å off the site, and 3 F atoms have moved 0.5 to 0.7 Å towards the defect's site. At a charge of −1, it has 8 F at 2.00 to 2.78 Å, where Ba had 12 F at 2.76 to 2.95 Å (of which 4 F are now 3.54 to 3.71 Å away), and lies 0.8 Å off the site, and 2 F atoms have moved 0.9 to 1.1 Å off their sites.", "At a charge of −1, HSE06 leaves a force of 0.7 eV/Å, net of any in the perfect cell, on an atom, so that state might gain up to some tenths of an eV by relaxing. With self-interaction taken out, the study in r²SCAN traps an electron 3.05 eV from the conduction-band bottom, at a charge of 0. Methods can differ by half an eV or more on such a carrier, even on one structure.", "HSE06 often makes so wide a gap too narrow, by a few tenths of an eV or, in the widest, by over 2 eV, so levels may lie further from one edge or both than is given, and one just inside the true gap may be missed.", "The remaining notes are on the crystal's structure and ground state.", "The crystal's relaxation began in space group P1 with 15 atoms in the primitive cell, and ended within 0.03 Å of the higher symmetry of space group P-1."]}, "run_times": {"this_property": ["Our DFT code, r²SCAN single point (15 atoms, 48 k-points): 14 s on 4 vCPUs (AMD EPYC).", "Our DFT code, r²SCAN single point (15 atoms, 192 k-points): 14 s on 16 vCPUs (AMD EPYC).", "Our DFT code, r²SCAN single point with band energies, 2 runs (15 atoms): 9 s (96 k-points, bands at 4 k-points) and 17 s (48 k-points, bands at 184 k-points) on 16 vCPUs (AMD EPYC).", "Our DFT code, r²SCAN single point with band energies (15 atoms, 48 k-points, bands at 37 k-points): 22 s on 4 vCPUs (AMD EPYC).", "Our DFT code, HSE06 single point with band energies (15 atoms, 24 k-points, bands at 3 k-points): 69 s on 16 vCPUs (AMD EPYC).", "Our DFT code, r²SCAN DFPT Γ-point phonons, permittivity and Born charges with their ground state (15 atoms, 48 k-points, further k-points of its own for the field's response): 32 s on 16 vCPUs (AMD EPYC).", "pydefect, finite-size charge corrections, 23 runs: 2 to 4 s each on 4 vCPUs (AMD EPYC), summing to 60 s.", "Its runs, timed or not, include those on the perfect crystal, and the semilocal search for the defect's structures."]}}